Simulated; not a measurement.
{"formula": "Na2CaPuSe4", "space_group": "P2/m", "property": "magnetic ground state among collinear orders", "method": {"name": "r²SCAN+rVV10", "program": "dft", "known_error": "On compounds of Ce, Yb and the actinides in our tests, it told rightly whether a magnet has a net moment or is an antiferromagnet in 29 of 41, and gave moments to 30 of 43 that have no magnetic order."}, "notes": ["The moments are spins alone, and a site's is that within a sphere whose radius is about 0.4 of its atom's shortest bond.", "A label such as Se1 counts that element's sites, in the structure's order.", "The values with spin–orbit coupling rest on a further run, with no atom moved and the spins started along c. All the others leave it out. A small change in an actinide's spin doesn't show that the coupling matters little.", "A partly filled 5f shell has several states in r²SCAN, and a calculation can end in one that is up to 0.1 eV per atom above the lowest, with another gap and another ranking of the magnetic orders.", "The moments on plutonium are the spins alone, without the orbital moment, which opposes the spin and is usually as large or larger. The real moments on plutonium, and their order, may be quite different, or they may vanish. With five 5f electrons plutonium's real moment is about 1 μB at most, and with six it is zero, so a larger spin here doesn't mean a larger real moment.", "r²SCAN puts the filled 5f levels of plutonium too high and the empty ones too low, so the real gap may be much wider than r²SCAN's."], "caution": "Some of these results are doubtful; see the notes after them.", "values": {"magnetic_order": "antiferromagnetic", "kind_of_order_is_decided_in_this_method": true, "net_moment_μB_per_formula_unit": 0.0, "site_moments_μB": {"Pu": [4.21, -4.21], "Se1": [0.08, -0.08]}, "with_spin_orbit": {"sizes_of_spin_moments_μB": {"Pu": 3.98}}, "without_it_on_the_same_k_points": {"sizes_of_spin_moments_μB": {"Pu": 4.21}}, "list_of_orders": [{"order": "spins opposed in none of the Pu–Pu pairs at 4.20 Å, all at 7.18 Å and none at 7.22 Å", "energy_meV_per_magnetic_atom": -1.4}, {"order": "the ground state's order (spins opposed in all of the Pu–Pu pairs at 4.20 Å, none at 7.18 Å and none at 7.22 Å)", "energy_meV_per_magnetic_atom": -1.3}, {"order": "spins opposed in none of the Pu–Pu pairs at 4.20 Å, none at 7.18 Å and all at 7.22 Å", "energy_meV_per_magnetic_atom": -1.1}, {"order": "spins opposed in none of the Pu–Pu pairs at 4.20 Å, all at 7.18 Å and all at 7.22 Å", "energy_meV_per_magnetic_atom": -0.8}, {"order": "parallel spins", "energy_meV_per_magnetic_atom": 0}]}, "structure": {"cell": {"a": 7.179, "b": 4.196, "c": 7.215, "beta": 109.13}, "sites": [["Na", "1a", 0, 0, 0], ["Na", "1e", 0.5, 0.5, 0], ["Ca", "1f", 0, 0.5, 0.5], ["Pu", "1g", 0.5, 0, 0.5], ["Se", "2m", 0.2575, 0, 0.7337], ["Se", "2n", 0.2657, 0.5, 0.2678]], "relaxed_in": "r²SCAN+rVV10", "starting_structure": "a calculated one from the Alexandria database"}, "ground_state": {"method": "r²SCAN+rVV10", "program": "dft", "energy_above_hull_meV_per_atom": 12}, "notes_on_the_results": {"notes": ["By their coarse meshes of k-points, the list's energies can be several meV off.", "Spins are opposed in all of the Pu–Pu pairs at 4.20 Å. The spins form alternating (010) layers, 4.2 Å apart.", "This is the lowest state found from eight collinear starts. The list's distances and energies, per Pu, are from rougher runs with fewer k-points, on the structure relaxed from parallel spins. With the full k-points, and relaxed only where that promised a gain, this state lies 1.2 meV per Pu below parallel spins. Relaxing this order promised next to no gain, so its structure is the one to which the parallel start relaxed. The order that is lowest in the list has no final run to set against this one, so the pattern of the opposed spins is in doubt. The list leaves out further states, from −0.5 up."]}}